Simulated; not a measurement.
{"property": "XPS core-level shifts at a defect", "host": "diamond", "formula": "C", "space_group": "Fd-3m", "defect": "an interstitial N", "symbol": "N_i(-1)", "charge": -1, "series": ["Core-level shifts of N in diamond", "Core-level shifts of the host's atoms around an interstitial guest in diamond"], "method": "Every value is calculated by DFT, and not measured, in the plane-wave PAW program VASP 6.6.1. The cell has 216 sites, on a lattice from r²SCAN in our DFT code, with one mean-value k-point, a cutoff of 410 eV and the PAW files C and N. The start is the lowest state of this charge in an earlier search of many sites, shapes and spins, in r²SCAN and HSE06. Its relaxation is in the meta-GGA r²SCAN, as a closed shell. That state's bonds, charges and core levels are used to choose at most three atoms, within 5.5 Å of the defect. On that structure, r²SCAN, the screened hybrid HSE06 and the GGA PBEsol give each one's binding energy as the difference of two total energies (ΔSCF), without and with a whole core hole. Its electron leaves the cell, the valence electrons relax, and the atoms and the other core electrons are held. The hole has no spin, and there is no spin–orbit coupling. Such an energy holds a constant of the PAW file, so only its shift is given, from a reference in the same supercell. Our own code aligns each cell with the perfect one by its far atoms' core levels, and takes out the potential of a charged defect's images, as Kumagai and Oba's point charges (Phys. Rev. B 89, 195205) in the crystal's calculated static permittivity. The warm-ups start from neutral atoms' density, which in a charged cell draws a harmless warning from VASP's mixer (BRMIX).", "definitions": "A positive shift is to a higher binding energy. It's that between two peaks of one sample, with one Fermi level, in the limit of few defects. A defect that moves the Fermi level also moves all the peaks together, which isn't counted. A charged defect's own potential is counted, with no screening by free carriers or by a nearby defect of the other sign. The initial-state part is from the Kohn–Sham core level in the ground state, and the screening part is the rest, which is negative where the electrons screen the hole better than at the reference. The final state is the one that an SCF with a closed shell reached, and there are no satellites, widths or intensities. Few atoms lie beside a dilute defect, so a shift doesn't show that its peak could be seen. A small v is a vacancy.", "lab_check": "This method missed its lab check, whose mark was a mean miss of 25%. On 36 shifts of a host's atom with one or two known bonds changed, r²SCAN's mean miss was 0.63 eV, or 56% of the measured shifts' mean size (59% in HSE06 and 52% in PBEsol). Of the 34 that were measured at 0.3 eV or more, it gave 33 the right sign and 1 almost no shift, but it gave the smaller shift of Si–H in silicon the wrong sign. All are lines of O, C, Si, Ge or As, so no metal's line was checked, and none was measured at a lone defect in a bulk crystal. They are of the same bond at a surface, at an interface or in a film, where its strain, screening and charge differ. Our shift was too large in 13 of the 14 where our defect was charged (mostly O–H), and too small in 15 of the 22 where it was neutral. On 6 shifts between two forms of a guest, mostly in heavily doped or implanted samples, r²SCAN's mean miss was 2.55 eV (89%), with every sign right. Most of that miss is from two shifts in SiO₂ between forms of opposite charge, which it made about 2.5 times too large.", "known_error": "In our tests in r²SCAN, a cell about twice as large moved 35 shifts at 16 charged defects by a mean 0.02 eV (1.5% of their mean size) and at most 0.08, and 12 shifts at 6 neutral ones by a mean 0.04 eV (6%) and at most 0.15, at a deep defect in silicon. A cutoff of 600 eV with harder PAW files for the light elements moved 20 shifts by a mean 0.01 eV (0.7%). Like atoms' core levels in the perfect cells differ by up to 0.04 eV, and mostly by under 0.01, so a shift of under 0.1 eV means little. Searching 47 defects again, with three times the random moves, found a state that was over 0.1 eV lower at 5 of their 154 stable charges (3%), all in oxides.", "notes": ["With one k-point, atoms that should be alike beside a deep defect in silicon can differ in their places and shifts, and the most shifted of them is the one given. This host has shown the same error."], "lines": [{"line": "N 1s", "atom": "N1", "which": "the defect's own N", "neighbours_in_r²SCAN": "3 C at 1.27 to 1.38 Å", "against": "the line of N_C(+1) in the same crystal", "shift_eV": {"r²SCAN": -6.37, "HSE06": -6.67, "PBEsol": -6.26}, "agreement_between_methods": "The three methods agree on the sign. They span 0.41 eV, or 6% of their mean size.", "parts_in_r²SCAN_eV": {"initial_state": -7.36, "screening": 0.99}, "alignment_and_images_included_in_r²SCAN_eV": -1.2, "reference_sites_in_r²SCAN": [{"neighbours": "4 C at 1.56 Å"}]}, {"line": "C 1s", "atom": "C2", "which": "the C whose bonds the defect changes most, or one of several such, which is on or near a site of its own, 1.3 Å from the nearest part of the defect", "neighbours_in_r²SCAN": "1 N at 1.27 Å and 2 C at 1.40 Å", "against": "the line of C in the perfect crystal", "shift_eV": {"r²SCAN": -5.37, "HSE06": -5.63, "PBEsol": -5.14}, "agreement_between_methods": "The three methods agree on the sign. They span 0.49 eV, or 9% of their mean size.", "parts_in_r²SCAN_eV": {"initial_state": -5.13, "screening": -0.24}, "alignment_and_images_included_in_r²SCAN_eV": -0.56, "reference_sites_in_r²SCAN": [{"neighbours": "4 C at 1.54 Å"}]}], "structure_in_r²SCAN": {"shape": "One N lies 0.66 Å from a 4-fold site of C, with 3 C at 1.27 to 1.38 Å. Of the host's other atoms, these have drawn apart: C–C from 1.54 to 2.18 Å and C–C from 1.54 to 2.18 Å.", "largest_force_eV_per_Å": 0.02, "triplet_above_the_closed_shell_at_this_structure_and_k_point_eV": 1.55, "nearest_and_most_shifted_atoms": {"columns": "atom, x, y and z (Å from the defect's middle), and initial-state shift (eV; C 1s and N 1s) from its own site in the perfect crystal, or for one of the defect's own atoms from its reference", "rows": ["N1 0.000 0.000 0.000 -7.36", "C2 -0.003 1.275 0.003 -5.13", "C3 0.911 -0.483 -0.911 -0.72", "C4 -0.913 -0.482 0.913 -0.71", "C5 0.926 1.768 0.931 -1.96", "C6 -0.931 1.768 -0.926 -1.96", "C7 0.010 -1.231 -1.828 -0.99", "C8 1.829 -1.231 -0.010 -0.99", "C9 -0.013 -1.230 1.831 -0.99", "C10 -1.831 -1.230 0.013 -0.99", "C11 -0.907 -2.081 -0.904 -0.72", "C12 0.904 -2.081 0.907 -0.72", "C13 1.720 0.634 -1.720 -0.49", "C14 -1.722 0.635 1.722 -0.51", "C15 1.740 0.688 1.744 -0.64", "C16 -1.744 0.687 -1.741 -0.64", "C17 1.827 2.534 0.022 -1.18", "C18 -0.023 2.534 -1.827 -1.18", "C19 0.019 2.534 1.831 -1.19", "C20 -1.831 2.534 -0.019 -1.19"]}, "references": {"N_C(+1)": "One N lies on a 4-fold site of C, with 4 C at 1.56 Å."}, "primitive_cell_Å": ["0.0000 1.7799 -1.7799", "-1.7799 -1.7799 0.0000", "0.0000 1.7799 1.7799"], "supercell_matrix": [[-3, 0, 3], [-3, 0, -3], [-3, -6, -3]], "nearest_image_Å": 10.7}, "run_times": ["r²SCAN relaxation in VASP, with core levels and a triplet's single point, 2 runs (216 to 217 atoms): 276 to 342 s each on 16 vCPUs (AMD EPYC).", "r²SCAN relaxation of the perfect cell in VASP, with core levels and Bader charges (216 atoms): 156 s on 16 vCPUs (AMD EPYC).", "r²SCAN single point in VASP, and its Bader charges in critic2 (216 atoms): 141 s on 16 vCPUs (AMD EPYC).", "r²SCAN single points without a core hole and with each, in VASP, from a semilocal warm-up, 3 runs (216 to 217 atoms): 201 to 274 s each on 16 vCPUs (AMD EPYC).", "HSE06 single point without a core hole, in VASP, from a semilocal warm-up, 3 runs (216 to 217 atoms): 206 to 394 s each on 16 vCPUs (AMD EPYC, Intel Xeon).", "HSE06 single point with a core hole, in VASP, from a semilocal warm-up, 4 runs (216 to 217 atoms): 267 to 516 s each on 16 vCPUs (AMD EPYC).", "PBEsol single points without a core hole and with each, in VASP, from a semilocal warm-up, 3 runs (216 to 217 atoms): 156 to 228 s each on 16 vCPUs (AMD EPYC).", "PBEsol single point without a core hole, in VASP, from a semilocal warm-up (216 atoms): 80 s on 16 vCPUs (AMD EPYC)."]}